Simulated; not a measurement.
{"formula": "MgAu4Al2", "space_group": "P6_3/mmc", "property": "relaxed structure and formation energy", "method": {"name": "r²SCAN", "program": "our DFT code", "known_error": "On alloys and other crystals with few anions or none in our tests, it missed measured formation enthalpies by 0.05 eV per atom and volumes by 1.5% on average. Its competing phases and elements may have used any of our builds. Put on one zero, their energies agreed within 0.13 meV per atom in nine of ten, but about one magnetic run in fifty ended in another state."}, "notes": ["A learned potential took the relaxation's first steps, and DFT finished it. No distortion of lower symmetry was looked for, except any that an order of spins or orbitals brings, so the crystal may be unstable against one.", "The values with spin–orbit coupling rest on a further run, with no atom moved. All the others leave it out. In our tests on six compounds, our DFT code and VASP differed by 0.01 eV per atom on average in the coupling's effect on the formation energy.", "The hull is built from a list of measured and predicted phases of these elements, in the same method. Most of those were relaxed by a learned potential and then loosely by DFT, which in a few left the potential's cell as it was.", "In our tests the cohesive energies of 22 transition metals missed by 0.4 eV per atom on average, and a compound carries its elements' errors in proportion.", "The states at the Fermi level are averaged over about 0.1 eV.", "A label such as Au1 counts that element's sites, in the structure's order.", "The formation energy is relative to hcp Mg, fcc Au and fcc Al.", "Our list of phases has no other structure of this formula, so none was compared."], "structure": {"cell": {"a": 4.516, "c": 13.409}, "sites": [["Mg", "2b", 0, 0, 0.25], ["Au", "2a", 0, 0, 0], ["Au", "2c", "1/3", "2/3", 0.25], ["Au", "4f", "1/3", "2/3", 0.6374], ["Al", "4f", "1/3", "2/3", 0.0591]], "relaxed_in": "r²SCAN", "before_relaxation": {"source": "a calculated one from the Alexandria database", "space_group": "P6_3/mmc", "cell": {"a": 4.55, "c": 13.625}, "sites": [["Mg", "2b", 0, 0, 0.25], ["Au", "2a", 0, 0, 0], ["Au", "2c", "1/3", "2/3", 0.25], ["Au", "4f", "1/3", "2/3", 0.6348], ["Al", "4f", "1/3", "2/3", 0.0615]]}}, "values": {"formation_energy_eV_per_atom": -0.406, "energy_above_hull_meV_per_atom": 42, "cohesive_energy_eV_per_atom": 3.63, "band_gap_eV": 0.0, "states_at_fermi_level_per_eV_per_atom": 0.2, "unenhanced_sommerfeld_coefficient_mJ_per_K2_per_mol_of_atoms": 0.47, "density_g_per_cm3": 12.15, "volume_Å3_per_atom": 16.91, "magnetic_order": "none", "formation_energy_with_spin_orbit_eV_per_atom": -0.421, "band_gap_with_spin_orbit_eV": 0.0, "states_at_fermi_level_with_spin_orbit_per_eV_per_atom": 0.2, "dimensions_of_bonding": 3, "is_polar": false, "nearest_neighbours_Å": {"Au–Al": 2.56, "Mg–Au": 2.61}, "neighbours": {"Mg": "11 Au (3 at 2.61, 6 at 3.01 and 2 at 3.35 Å)", "Au1": "6 Al at 2.72 Å, 6 Au at 3.19 Å and 2 Mg at 3.35 Å", "Au2": "2 Al at 2.56 Å, 3 Mg at 2.61 Å and 6 Au at 3.01 Å", "Au3": "4 Al (1 at 2.63 and 3 at 2.81 Å), 3 Mg at 3.01 Å and 7 Au (3 at 3.01, 1 at 3.02 and 3 at 3.19 Å)", "Al": "8 Au at 2.56 to 2.81 Å and 3 Al at 3.05 Å"}, "shortest_distances_of_other_pairs_Å": {"Mg–Al": 3.65}, "lowest_mixture_of_other_formulas": [{"formula": "MgAu2Al", "space_group": "P6_3/mmc", "share_of_atoms": 0.495, "formation_energy_eV_per_atom": -0.532, "structure_is_by_analogy": true}, {"formula": "Au7Al4", "space_group": "P2_1/m", "share_of_atoms": 0.419, "formation_energy_eV_per_atom": -0.349, "structure_is_from": "our own calculations"}, {"formula": "Mg2Au6Al", "space_group": "P4_2/mnm", "share_of_atoms": 0.086, "formation_energy_eV_per_atom": -0.443, "structure_is_from": "Alexandria"}], "energy_above_that_mixture_meV_per_atom": 42}, "notes_on_the_results": {"notes": ["No lower state came from starting with parallel spins."]}, "run_times": {"relaxation_and_ground_state": ["The learned potential PET-MAD, first guess at the structure, which DFT may not use (14 atoms): 12 s on 4 vCPUs (Intel Xeon).", "Our DFT code, r²SCAN single point, 5 runs (14 atoms): from 9 s (192 k-points, light settings) to 16 s (192 k-points, spin-polarised, light settings) on 4 vCPUs (AMD EPYC), summing to 66 s.", "Our DFT code, r²SCAN relaxation (14 atoms, 192 k-points, 5 steps): 10 s on 16 vCPUs (AMD EPYC).", "Our DFT code, r²SCAN single point with band energies (14 atoms, 243 k-points, bands at 101 k-points): 8 s on 16 vCPUs (AMD EPYC).", "Our DFT code, r²SCAN single point with density of states (14 atoms, 147 k-points, 1,176-point k-mesh for the density of states): 14 s on 16 vCPUs (AMD EPYC).", "Our DFT code, r²SCAN+SOC single point with density of states (14 atoms, 147 k-points, 1,176-point k-mesh for the density of states): 25 s on 16 vCPUs (AMD EPYC).", "Together these used 20 vCPU-minutes."]}}